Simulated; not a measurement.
{"formula": "KNaThCl6", "space_group": "P-31c", "property": "effective masses", "method": {"name": "r²SCAN+rVV10 without spin–orbit coupling or phonons, as the bare bands' conductivity masses, averaged over each edge's carriers at 300 K", "program": "The DFT code and BoltzTraP2 26.3.1"}, "notes": ["A carrier's mass is the harmonic mean over directions.", "The distance to the next band is the least at one k-point, among the states within 0.1 eV of the edge.", "A density-of-states mass gives the effective density of states at 300 K, and can lie under the conductivity mass where a band isn't parabolic.", "Values are capped at 50 mₑ. A heavier mass is only rough, and the interpolation's noise can make it far too light.", "In reality an actinide's 5f bands are much changed by spin–orbit coupling and by correlation, which are left out, so the figures for any edge that is made of them are only a rough guide.", "Coordinates of k are in the reciprocal axes of the conventional cell.", "The remaining notes are on the crystal's structure and ground state.", "The gap of a halide in r²SCAN+rVV10 is typically 25 to 35% too narrow, by our tests."], "caution": "Some of these results are doubtful; see the notes after them.", "values": {"electron_mass_mₑ": "over 50", "electron_masses_by_direction_mₑ": {"in the ab plane": "over 50", "along c": "over 50"}, "electron_density_of_states_mass_mₑ": 38, "effective_density_of_conduction_states_at_300_K_per_cm3": 5.9e+21, "conduction_bottom_at": "M", "distance_to_the_next_conduction_band_eV": 0.0, "hole_mass_mₑ": 16, "hole_masses_by_direction_mₑ": {"in the ab plane": 30, "along c": 8.1}, "hole_density_of_states_mass_mₑ": 23, "effective_density_of_valence_states_at_300_K_per_cm3": 2.8e+21, "valence_top_at": "near k = (0.67, −0.33, 0.42)", "distance_to_the_next_valence_band_eV": 0.0}, "structure": {"cell": {"a": 7.111, "c": 12.913}, "sites": [["K", "2b", 0, 0, 0], ["Na", "2c", "1/3", "2/3", 0.25], ["Th", "2d", "2/3", "1/3", 0.25], ["Cl", "12i", 0.0089, 0.3679, 0.6321]], "relaxed_in": "r²SCAN+rVV10", "starting_structure": "a calculated one from the Alexandria database"}, "ground_state": {"method": "r²SCAN+rVV10", "program": "dft", "energy_above_hull_meV_per_atom": 47, "magnetic_order": "none"}, "notes_on_the_results": {"notes": ["The conduction band comes within 0.02 eV of its bottom at a point near k = (0.67, −0.33, 0.42) too.", "Electrons, whose edge lies at M: 570 mₑ in the ab plane and 4500 along c, with a harmonic mean of 810. Their band comes within 0.02 eV of that edge at a point near k = (0.67, −0.33, 0.42), where the gap counts as direct. Their density-of-states mass, with all bands and valleys, is 38.2 mₑ. Two bands meet at the edge, to within 5 meV.", "With spin–orbit coupling the conduction bottom is at Γ, so the electrons' masses may differ from these.", "A check of the slopes at some points suggests that the interpolation makes the holes about 12% too heavy."], "on_the_method": {"known_error": "We have no test on bands as narrow as its electrons' and holes', whose masses depend strongly on the functional, and whose real carriers often hop as small polarons."}}, "run_times": {"this_property": ["r²SCAN+rVV10 single point with band energies, 5 runs (18 atoms, 32 k-points): from 8 s (bands at 24 k-points) to 48 s (bands at 320 k-points) on 16 vCPUs (Intel Xeon), summing to 2.1 min.", "r²SCAN+rVV10 single point with band energies (18 atoms, 32 k-points, bands at 2 k-points): 16 s on 4 vCPUs (Intel Xeon).", "BoltzTraP2, band interpolation and Boltzmann transport (18 atoms, 30 bands, 167 irreducible k-points): 10 s on 4 vCPUs (AMD EPYC).", "Together these used 35 vCPU-minutes."]}}